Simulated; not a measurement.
{"formula": "MgZn2BeO4", "space_group": "I-42m", "property": "Bader charges", "method": {"name": "r²SCAN, with Bader's analysis of the density", "program": "our DFT code", "known_error": "In our tests on over 100 crystals, our DFT code's and VASP's mean charges of an element differed by 0.01 e in the median, and by about 0.3 e at most, in perchlorates, where our DFT code's match a calculation with all the electrons."}, "notes": ["A Bader charge is not an oxidation state: in a salt it's usually smaller, and in an alloy it also counts how the atoms share the space.", "Our own script averages the atoms' charges, and gives any maximum of the density on a bond between two like atoms of a non-metal or metalloid to those atoms.", "The remaining notes are on the crystal's structure and ground state.", "The gap in r²SCAN is typically 20 to 30% too narrow, by our tests."], "values": {"mean_charges_e": {"Mg": 1.73, "Zn": 1.24, "Be": 1.76, "O": -1.5}, "mean_basin_volumes_Å3": {"Mg": 5.0, "Zn": 10.4, "Be": 1.4, "O": 13.9}}, "structure": {"cell": {"a": 4.387, "c": 8.591}, "sites": [["Mg", "2a", 0, 0, 0], ["Zn", "4d", 0, 0.5, 0.25], ["Be", "2b", 0, 0, 0.5], ["O", "8i", 0.2212, 0.2212, 0.3888]], "relaxed_in": "r²SCAN", "starting_structure": "a calculated one from the Alexandria database"}, "ground_state": {"method": "r²SCAN", "program": "our DFT code", "energy_above_hull_meV_per_atom": 76, "magnetic_order": "none"}, "run_times": {"this_property": ["Our DFT code, r²SCAN single point with Bader charges (8 atoms, 432 k-points): 9 s on 4 vCPUs (AMD EPYC)."]}}